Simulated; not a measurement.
{"molecule": "N2F2", "what": "The cross section and rate for the ionisation of difluorodiazene by electrons, with its polarisability, in the gas", "formula": "F2N2", "smiles": "FN=NF", "about": "Each species is calculated as one molecule in vacuum, in its lowest form found. Molecules are chosen to fill series, and some have never been made.", "series": ["The ions of N2Fₙ, in the gas"], "method": {"structure": "The lowest form found of the neutral, a singlet, from starts that the learned potential OrbMol-v2 proposed. It was relaxed in ωB97X-D3(BJ), in PySCF.", "cross_section": "The binary-encounter-Bethe (BEB) model of Kim and Rudd (Phys. Rev. A 50, 3954), a formula with no fitted constant, on the binding and kinetic energies of Hartree–Fock orbitals from PySCF 2.15.1. Those are in def2-TZVP. The level with the largest share (97%) of the orbital that ωB97X-D3(BJ)'s ion lacks is moved to ωB97M-V's vertical ionisation energy, as is any that lies above that, and the others keep Hartree–Fock's energies, which are often too deep. The rates depend strongly on those levels, so they're rougher than the peak. It's the total over all the ions that a collision gives, but leaves out excitation followed by autoionisation. Orbitals of like energies are listed together.", "on_G₀W₀'s_levels": "The same sum, on ωB97X-D3(BJ)'s orbitals in that basis, with their binding energies from PySCF's G₀W₀ (density-fitted, by analytic continuation), and with no level moved. Each estimates a band of the photoelectron spectrum, without spin–orbit coupling, though beyond about 20 eV a real band often breaks up into satellites. Levels that DFT puts deeper than 40 eV only keep DFT's energies, and are marked so. A level's make-up is Löwdin's, in the free atoms' orbitals.", "dipole_and_polarisability": "ωB97M-V without its VV10 term, in PySCF, with all electrons in x2c-TZVPPall and diffuse functions. The polarisability is the electronic part alone, from the dipole in small static fields."}, "checks_against_measurements": ["On 13 measured peak cross sections of main-group molecules (etchants, CO2 and halides of Si, Ga, Ge and Sn), BEB on Hartree–Fock's levels is off by a mean of 1.54 Å² (20.6%), and it misses the limits that were set beforehand (20% in values, 50% in their differences, and 85% of those with the right sign). Its mean signed error is -9.8%, and its largest is 3.71 Å². Its differences between related molecules are 38% off, and 10 of the 11 that are clearly not zero have the right sign. On those 13, BEB on G₀W₀'s levels is off by 22.7%, and misses the limits too. On 7 more (alcohols, oxides of nitrogen and C2H2), which are too few to judge, the two are off by 12.5% and 20.6%, or 16.1% and 19.5% with a rough value for SiMe4.", "The rates, and the cross sections away from the peak, aren't checked.", "On 240 measured photoelectron bands up to 20 eV, of 50 small closed-shell molecules with no metal (matched in order), G₀W₀ is off by a mean of 0.24 eV (1.6%) and at most 1.0 eV, which passes the limit of 3% that was set beforehand. On 58 measured first bands of closed shells, many with heavy atoms, G₀W₀ is off by a mean of 0.15 eV (1.3%) and at most 0.5 eV, which passes the limit of 3% that was set beforehand. Radicals' aren't checked.", "On 16 measured polarisabilities (of hydrides, halides, three metallocenes and OsO4), ωB97M-V is off by a mean of 0.31 Å³ (3.6%), which passes the limit of 6% that was set beforehand, as do its trends. Its mean signed error is -2.2%, and its largest is 0.93 Å³. Its differences between related molecules are 11% off, and 23 of the 23 that are clearly not zero have the right sign."], "vertical_ionisation_energy_eV": {"ωB97M-V": 13.85, "PBE0-D3(BJ)": 13.74, "r²SCAN-D4": 13.54, "B2GP-PLYP-D3(BJ)": 13.84, "CCSD(T)": 13.88}, "Hartree–Fock_orbitals_[binding_eV,kinetic_eV,electrons]": [[15.2, 65.6, 2], [15.2, 76.8, 2, "moved to the ionisation energy"], [16.5, 71.0, 2], [19.2, 91.2, 2], [19.7, 86.0, 2], [21.4, 67.8, 2], [22.0, 68.3, 2], [22.7, 74.0, 2], [26.0, 78.8, 2], [38.1, 78.6, 2], [45.4, 102.8, 2], [47.0, 89.4, 2], [429.4, 602.3, 4], [717.8, 1013.5, 4]], "BEB_cross_section_Å²": {"15 eV": 0.0393, "20 eV": 0.472, "30 eV": 1.8, "50 eV": 3.48, "70 eV": 4.25, "100 eV": 4.64, "200 eV": 4.32, "500 eV": 2.88, "1000 eV": 1.84}, "its_peak": {"eV": 117, "Å²": 4.67}, "BEB_rate_coefficient_for_Maxwellian_electrons_m³_per_s": {"kT = 2 eV": {"value": 1e-17, "with_the_methods'_highest_and_lowest_ionisation_energies": [1e-17, 1.2e-17]}, "kT = 3 eV": {"value": 1.7e-16, "with_the_methods'_highest_and_lowest_ionisation_energies": [1.7e-16, 1.8e-16]}, "kT = 5 eV": {"value": 2e-15, "with_the_methods'_highest_and_lowest_ionisation_energies": [2e-15, 2.1e-15]}, "kT = 10 eV": {"value": 1.7e-14, "with_the_methods'_highest_and_lowest_ionisation_energies": [1.7e-14, 1.8e-14]}}, "on_G₀W₀'s_levels": {"G₀W₀_levels_[binding_eV,kinetic_eV,electrons,make-up]": [[13.9, 83.2, 2, "40% F 2p, 35% N 2p"], [14.4, 75.5, 4, "48% F 2p, 44% N 2p"], [16.7, 89.0, 2, "89% F 2p"], [17.2, 85.2, 2, "92% F 2p"], [19.2, 59.8, 2, "51% N 2p, 47% F 2p"], [19.3, 64.5, 2, "55% F 2p, 34% N 2p"], [21.2, 77.4, 2, "57% F 2p, 31% N 2p"], [23.3, 83.5, 2, "44% F 2p, 29% N 2s"], [33.2, 82.3, 2, "41% N 2s, 30% N 2p"], [39.3, 102.7, 2, "80% F 2s"], [40.9, 86.8, 2, "60% F 2s, 26% N 2s"], [397.3, 601.5, 4, "100% N 1s", "DFT's"], [675.8, 1012.9, 4, "100% F 1s", "DFT's"]], "BEB_cross_section_Å²": {"15 eV": 0.0701, "20 eV": 0.711, "30 eV": 2.33, "50 eV": 4.2, "70 eV": 5.01, "100 eV": 5.38, "200 eV": 4.93, "500 eV": 3.25, "1000 eV": 2.07}, "its_peak": {"eV": 112, "Å²": 5.4}, "BEB_rate_coefficient_for_Maxwellian_electrons_m³_per_s": {"kT = 2 eV": 1.6e-17, "kT = 3 eV": 2.5e-16, "kT = 5 eV": 2.8e-15, "kT = 10 eV": 2.2e-14}, "agreement": "Its first level, at 13.95 eV, is 1% above ωB97M-V's vertical ionisation energy. Its peak is 16% above that on Hartree–Fock's levels, and its rate at kT = 3 eV is 46% above theirs."}, "in_ωB97M-V": {"dipole_moment_D": 0.07, "mean_polarisability_Å³": 3.26}, "atoms_in_ωB97X-D3(BJ)_Å": "F 0.000 0.000 0.000; N 0.683 1.160 0.263; N 1.857 1.007 0.516; F 2.281 -0.297 0.493", "run_times": ["ωB97X-D3(BJ) relaxations of a neutral species, with its vibrations, and its single points in four functionals and with spin–orbit coupling, and its ions at that structure, its Hartree–Fock orbitals and its dipole in small fields, in PySCF (4 atoms): 100 s on 4 vCPUs (AMD EPYC).", "ωB97X-D3(BJ) single points of a neutral and its cation, with the neutral's Hartree–Fock orbitals and G0W0 levels, in PySCF (4 atoms): 13 s on 4 vCPUs (AMD EPYC)."]}